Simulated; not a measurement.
{"formula": "Sr2MnGaS5", "space_group": "P1", "property": "relaxed structure and formation energy", "method": {"name": "r²SCAN", "program": "dft", "known_error": "On compounds other than oxides and halides in our tests, it missed measured formation enthalpies by 0.06 eV per atom and volumes by 1.6% on average. Its competing phases and elements may have used any of our builds. Put on one zero, their energies agreed within 0.13 meV per atom in nine of ten, but about one magnetic run in fifty ended in another state."}, "notes": ["A learned potential took the relaxation's first steps, and DFT finished it. No distortion of lower symmetry was looked for, except any that an order of spins or orbitals brings, so the crystal may be unstable against one.", "The hull is built from a list of measured and predicted phases of these elements, in the same method. Most of those were relaxed by a learned potential and then loosely by DFT, which in a few left the potential's cell as it was.", "In our tests the cohesive energies of 22 transition metals missed by 0.4 eV per atom on average, and a compound carries its elements' errors in proportion.", "A label such as Sr1 counts that element's sites, in the structure's order.", "Our list of phases has no other structure of this formula, so none was compared.", "Its gap is called direct or indirect in the zone of the magnetic cell, which is twice as large as the crystal's primitive cell and folds its bands.", "r²SCAN can choose the wrong magnetic order, or give one to a crystal that really has none."], "caution": "Some of these results are doubtful; see the notes after them.", "values": {"formation_energy_eV_per_atom": -1.559, "energy_above_hull_meV_per_atom": 53, "cohesive_energy_eV_per_atom": 4.27, "band_gap_eV": 0.68, "gap_is_direct": false, "least_direct_gap_eV": 0.72, "density_g_per_cm3": 3.77, "volume_Å3_per_atom": 22.5, "magnetic_order": "antiferromagnetic", "kind_of_order_is_decided_in_this_method": true, "net_moment_μB_per_formula_unit": 0.0, "dimensions_of_bonding": 3, "is_polar": true, "nearest_neighbours_Å": {"Ga–S": 2.21, "Mn–S": 2.34, "Sr–S": 2.94}, "neighbours": {"Sr1, Sr4, Sr5 and Sr8": "8 S (7 at 2.99 to 3.06 and 1 at 3.64 Å) [1 more S at 4.30 Å]", "Sr2, Sr3, Sr6 and Sr7": "8 S at 2.94 to 3.54 Å", "Mn1, Mn2, Mn3 and Mn4": "6 S (5 at 2.34 to 2.59 and 1 at 3.07 to 3.08 Å) [MnS₆ octahedron, uneven bonds, angles 78 to 104°]", "Ga1, Ga2, Ga3 and Ga4": "4 S at 2.21 to 2.36 Å [GaS₄, with angles of 95 to 118°]", "S1, S6, S11 and S16": "1 Ga at 2.21 Å and 4 Sr at 2.99 to 3.11 Å", "S2, S3, S12 and S13": "2 Mn at 2.36 to 2.59 Å (103 to 104° apart) and 3 Sr at 2.95 to 3.05 Å", "S4, S8, S14 and S18": "2 Ga at 2.34 to 2.36 Å, 1 Mn at 2.55 Å and 2 Sr at 3.45 to 3.64 Å", "S5, S7, S15 and S17": "1 Mn at 2.34 Å and 4 Sr at 2.94 to 3.06 Å", "S9, S10, S19 and S20": "1 Ga at 2.27 Å, 2 Mn (1 at 2.42 and 1 at 3.07 to 3.08 Å) and 3 Sr at 3.06 to 3.54 Å"}, "shortest_distances_of_other_pairs_Å": {"Mn–Ga": 3.28, "Sr–Mn": 3.72, "Sr–Ga": 3.76, "Ga–Ga": 3.88, "Sr–Sr": 3.88, "Mn–Mn": 3.89}, "lowest_mixture_of_other_formulas": [{"formula": "SrGa2S4", "space_group": "Fddd", "share_of_atoms": 0.389, "formation_energy_eV_per_atom": -1.379, "structure_is_from": "the Materials Project"}, {"formula": "SrS", "space_group": "Fm-3m", "share_of_atoms": 0.333, "formation_energy_eV_per_atom": -2.464, "structure_is_from": "the Materials Project"}, {"formula": "MnS2", "space_group": "P-3m1", "share_of_atoms": 0.167, "formation_energy_eV_per_atom": -0.782, "structure_is_by_analogy": true}, {"formula": "MnS", "space_group": "F-43m", "share_of_atoms": 0.111, "formation_energy_eV_per_atom": -1.12, "structure_is_from": "the Materials Project"}], "energy_above_that_mixture_meV_per_atom": 53}, "structure": {"cell": {"a": 7.772, "b": 8.693, "c": 12.794, "alpha": 86.47, "beta": 74.02, "gamma": 77.09}, "sites": [["Sr", "1a", 0, 0, 0], ["Sr", "1a", 0.0524, 0.4945, 0.1356], ["Sr", "1a", 0.1853, 0.9628, 0.6355], ["Sr", "1a", 0.3855, 0.457, 0.5001], ["Sr", "1a", 0.4998, 0.0001, 0.0002], ["Sr", "1a", 0.5525, 0.4939, 0.1354], ["Sr", "1a", 0.6851, 0.963, 0.6355], ["Sr", "1a", 0.8857, 0.4571, 0.5], ["Mn", "1a", 0.2766, 0.3098, 0.7862], ["Mn", "1a", 0.3173, 0.1473, 0.2862], ["Mn", "1a", 0.7773, 0.3098, 0.7847], ["Mn", "1a", 0.818, 0.1473, 0.2846], ["Ga", "1a", 0.0793, 0.8579, 0.3828], ["Ga", "1a", 0.3944, 0.5993, 0.8828], ["Ga", "1a", 0.5797, 0.8578, 0.3828], ["Ga", "1a", 0.894, 0.5992, 0.8828], ["S", "1a", 0.0489, 0.7228, 0.5369], ["S", "1a", 0.1014, 0.3091, 0.6606], ["S", "1a", 0.1416, 0.148, 0.1606], ["S", "1a", 0.1913, 0.6098, 0.7763], ["S", "1a", 0.2332, 0.4205, 0.3119], ["S", "1a", 0.2962, 0.7345, 0.0369], ["S", "1a", 0.329, 0.0366, 0.8119], ["S", "1a", 0.3818, 0.8474, 0.2763], ["S", "1a", 0.3891, 0.3469, 0.9393], ["S", "1a", 0.4482, 0.1102, 0.4393], ["S", "1a", 0.5491, 0.7225, 0.5368], ["S", "1a", 0.6012, 0.3096, 0.6614], ["S", "1a", 0.6418, 0.1474, 0.1614], ["S", "1a", 0.6913, 0.6104, 0.776], ["S", "1a", 0.7331, 0.4203, 0.3117], ["S", "1a", 0.796, 0.7344, 0.0369], ["S", "1a", 0.829, 0.0368, 0.8117], ["S", "1a", 0.8822, 0.8466, 0.2761], ["S", "1a", 0.8885, 0.3465, 0.9387], ["S", "1a", 0.9474, 0.1106, 0.4387]], "relaxed_in": "r²SCAN", "before_relaxation": {"source": "a calculated one from the Alexandria database", "space_group": "Cmc2_1", "cell": {"a": 3.879, "b": 17.17, "c": 12.221}, "sites": [["Sr", "4a", 0, 0.1207, 0], ["Sr", "4a", 0, 0.1346, 0.3709], ["Mn", "4a", 0, 0.2109, 0.6583], ["Ga", "4a", 0, 0.4341, 0.2512], ["S", "4a", 0, 0.0636, 0.6421], ["S", "4a", 0, 0.2901, 0.0337], ["S", "4a", 0, 0.3072, 0.3109], ["S", "4a", 0, 0.3456, 0.6802], ["S", "4a", 0, 0.4974, 0.9064]]}}, "notes_on_the_results": {"notes": ["The crystal's structure is within 0.1 Å of space group Cc.", "The crystal's relaxation began in space group Cmc2_1 with 18 atoms in the primitive cell, and didn't keep that symmetry.", "Through its 8 S, each Sr shares faces with 3 Sr and 0 to 1 Mn, edges with 3 Sr, 2 to 3 Mn and 0 to 2 Ga, and corners with 4 Sr, 2 to 3 Mn and 2 to 5 Ga. Through its 6 S, each Mn shares a face with 1 Sr, edges with 5 Sr, 2 Mn and 2 Ga, and corners with 5 Sr. Through its 4 S, each Ga shares edges with 2 Sr and 2 Mn, and corners with 7 Sr and 2 Ga (Ga–S–Ga 112°).", "The formation energy is relative to fcc Sr (ferromagnetic in r²SCAN, unlike the real metal; the moments lower that metal by about 8 meV per Sr atom), antiferromagnetic δ-Mn (lower in r²SCAN than its usual form), α-Ga and orthorhombic S₈.", "The MnS in the mixture lies 45 meV per atom below its usual form, which is in space group Fm-3m (COD 9008675).", "Against the structure on which the magnetic orders were first compared, the lowest one's relaxation strains the crystal by up to 2.1% and shifts atoms by up to 0.35 Å.", "Without a U, the gap in r²SCAN of a compound with moments on an open d shell can be several times too narrow."]}, "run_times": {"relaxation_and_ground_state": ["The learned potential PET-OMat, first guess at the structure, which DFT may not use (18 atoms): 14 s on 4 vCPUs (AMD EPYC).", "r²SCAN single point (18 atoms, 24 k-points, spin-polarised): 29 s on 4 vCPUs (AMD EPYC).", "r²SCAN single point, 19 runs (spin-polarised): from 13 s (18 atoms, 120 k-points, light settings) to 8.6 min (72 atoms, 80 k-points) on 16 vCPUs (AMD EPYC), summing to 28 min.", "r²SCAN relaxation, 3 runs (spin-polarised): from 49 s (18 atoms, 120 k-points, 7 steps) to 8.0 min (72 atoms, 18 k-points, 13 steps) on 16 vCPUs (AMD EPYC), summing to 13 min.", "r²SCAN relaxation (72 atoms, 80 k-points, spin-polarised, 2 steps): 4.7 min on 32 vCPUs (AMD EPYC).", "r²SCAN single point with band energies, 2 runs (72 atoms, 80 k-points, spin-polarised): 12 min (bands at 36 k-points) and 12 min (bands at 66 k-points) on 16 vCPUs (AMD EPYC).", "Together these used 20 vCPU-hours."]}}